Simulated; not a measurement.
{"formula": "YAgSe2", "space_group": "P-42_1m", "property": "band gap", "method": {"name": "HSE06, without phonons or spin–orbit coupling, but for the values that name the coupling", "program": "dft", "known_error": "In our tests on 80 compounds of Cu or Ag, HSE06 missed the measured gap by 0.35 eV on average, and was usually too narrow."}, "values": {"band_gap_eV": 1.83, "gap_type": "direct", "valence_top_at": "Γ", "conduction_bottom_at": "Γ", "least_direct_gap_eV": 1.83, "band_gap_with_spin_orbit_eV": 1.83}, "structure": {"cell": {"a": 6.781, "c": 4.281}, "sites": [["Ag", "2a", 0, 0, 0], ["Y", "2c", 0, 0.5, 0.2171], ["Se", "4e", 0.2015, 0.7015, 0.7245]], "relaxed_in": "r²SCAN", "starting_structure": "a calculated one from the Alexandria database"}, "ground_state": {"method": "r²SCAN", "program": "dft", "energy_above_hull_meV_per_atom": 0, "band_gap_eV": 1.36, "magnetic_order": "none"}, "notes_on_the_results": {"notes": ["Spin–orbit coupling doesn't change the gap in r²SCAN on this structure, and so is taken not to change HSE06's."]}, "run_times": {"this_property": ["HSE06 single point with band energies (8 atoms, 108 k-points, bands at 3 k-points): 40 s on 16 vCPUs (AMD EPYC).", "r²SCAN+SOC single point with band energies (8 atoms, 48 k-points, with a search for the band edges over many further k-points): 27 s on 16 vCPUs (AMD EPYC).", "Together these used 18 vCPU-minutes.", "Of these, the runs added for a study of the band edges with spin–orbit coupling (methods run: r²SCAN+SOC) used 7.2 vCPU-minutes.", "A calculation may also rest on runs that weren't added for it."]}}